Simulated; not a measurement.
{"formula": "In2Si2O7", "space_group": "C2/m", "property": "point defect", "of": {"defect": "interstitial H"}, "method": {"name": "HSE06 supercell at one k-point, with the atoms held where r²SCAN left them after a search in PBEsol, and corrected for its size", "program": "VASP 6.6.1, with our DFT code for the band gap and the permittivities, and pydefect 0.10.1 for the correction", "known_error": "This sort of defect wasn't checked systematically, but donors' levels deeper than 0.1 eV were 0.3 eV from measured ones on average, and anion vacancies' 0.5 eV."}, "notes": ["Charges from +1 to −1 were calculated, in a supercell of 88 atoms whose images lie 10.3 Å apart. There, at one mean-value k-point, away from Γ, VASP relaxed eleven defect structures with PBEsol, and then, with r²SCAN, the best at each charge that the defect held. A relaxation stops, often at its first step in the second functional, once it is predicted to gain under 4 meV more in the first or 8 meV in the second, and that gain is counted. One that runs out of steps may have up to 50 meV left. The size correction (after Kumagai and Oba) uses a static permittivity of 7.6 to 10.3 by axis.", "Only its likeliest places were calculated, so a lower one may have been missed. Only the nearest neighbours are listed, so longer bonds may be left out.", "The remaining notes are on the crystal's structure and ground state.", "The gap in r²SCAN is typically 20 to 30% too narrow, by our tests."], "caution": "Some of these results are doubtful; see the notes after them.", "structure": {"cell": {"a": 6.65, "b": 8.634, "c": 4.711, "beta": 102.82}, "sites": [["In", "4g", 0, 0.3078, 0], ["Si", "4i", 0.2201, 0, 0.4101], ["O", "2c", 0, 0, 0.5], ["O", "4i", 0.3897, 0, 0.7171], ["O", "8j", 0.2348, 0.1557, 0.2186]], "relaxed_in": "r²SCAN", "starting_structure": "a measured one from the Crystallography Open Database"}, "values": {"host_band_gap_eV": 4.71, "stable_charges": null, "transition_levels": [{"charges": "+1/0", "above_valence_band_eV": null, "below_conduction_band_eV": null}, {"charges": "0/-1", "above_valence_band_eV": null, "below_conduction_band_eV": null}]}, "ground_state": {"method": "r²SCAN", "program": "our DFT code", "energy_above_hull_meV_per_atom": 0, "magnetic_order": "none"}, "notes_on_the_results": {"notes": ["VASP then ran HSE06 on three of the defect's structures and on the perfect cell, with the atoms held. Those are the states that were stable in r²SCAN or might become so, and the hybrid hasn't tested any other charge. The valence-band top is the perfect cell's highest level, moved by r²SCAN's step from its k-point to the true top, and the gap of 4.7 eV is HSE06's by our DFT code.", "As the Fermi level rises through the gap, the defect's charge seems to go from +1 to 0, then −1. (+1/0) isn't settled: at a charge of 0, the study in r²SCAN, with self-interaction taken out, traps its electron, and the hybrid binds it less than that study does, and by under 0.6 eV if at all, on a structure from that study. Whatever that state's energy, the charges +1 and −1 cross 4.67 eV above the valence-band top and 0.04 eV below the conduction-band bottom, so the donor level is at least that deep. (0/−1) isn't settled: at a charge of 0, the study in r²SCAN, with self-interaction taken out, traps its electron, and the hybrid binds it less than that study does, and by under 0.6 eV if at all, on a structure from that study. The charge of −1 may not be stable at all, since the state at a charge of 0 may lie lower.", "Counting from the valence-band top, the study from r²SCAN's energies, in the same gap, has (+1/0) at 4.39 eV; (0/−1) unsettled at 4.70 eV. That study's energy at a charge of 0 isn't plain r²SCAN's, whose self-interaction tends to spread a carrier. The trapped electron's energy is taken from its orbital, as calculated in the same structure without that carrier. Not all of that study's levels are settled.", "At a charge of +1, it has 1 O at 1.11 Å. At a charge of −1, it has 1 Si at 1.60 Å.", "With self-interaction taken out, the study in r²SCAN traps an electron 0.32 eV from the conduction-band bottom, at a charge of 0. Methods can differ by half an eV or more on such a carrier, even on one structure.", "These further numbers aren't settled. A state at a charge of 0 isn't counted, since a carrier is bound less than in r²SCAN with its self-interaction taken out. If it is counted, then by HSE06's own states, at +1, 0 and −1, (+1/0) lies 0.31 eV inside the conduction band.", "HSE06 often makes so wide a gap too narrow, by a few tenths of an eV or, in the widest, by over 2 eV, so levels may lie further from one edge or both than is given, and one just inside the true gap may be missed."]}, "run_times": {"this_property": ["Our DFT code, r²SCAN single point (11 atoms, 80 k-points): 7 s on 4 vCPUs (AMD EPYC).", "Our DFT code, HSE06 single point with band energies (11 atoms, 48 k-points, bands at 3 k-points): 27 s on 16 vCPUs (AMD EPYC).", "Our DFT code, r²SCAN single point with band energies (11 atoms, 144 k-points, bands at 4 k-points): 11 s on 4 vCPUs (AMD EPYC).", "Our DFT code, r²SCAN DFPT Γ-point phonons, permittivity and Born charges with their ground state (11 atoms, 80 k-points, further k-points of its own for the field's response): 21 s on 16 vCPUs (AMD EPYC).", "pydefect, finite-size charge corrections, 20 runs: 2 to 3 s each on 4 vCPUs (AMD EPYC), summing to 53 s.", "Its runs, timed or not, include those on the perfect crystal, and the semilocal search for the defect's structures."]}}